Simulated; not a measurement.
{"formula": "Ca2Rh4InSn3", "space_group": "P-4m2", "property": "relaxed structure and formation energy", "method": {"name": "r²SCAN", "program": "dft", "known_error": "On alloys and other crystals with few anions or none in our tests, it missed measured formation enthalpies by 0.05 eV per atom and volumes by 1.5% on average. Its competing phases and elements may have used any of our builds. Put on one zero, their energies agreed within 0.13 meV per atom in nine of ten, but about one magnetic run in fifty ended in another state."}, "notes": ["A learned potential took the relaxation's first steps, and DFT finished it. No distortion of lower symmetry was looked for, except any that an order of spins or orbitals brings, so the crystal may be unstable against one.", "The values with spin–orbit coupling rest on a further run, with no atom moved. All the others leave it out.", "The hull is built from a list of measured and predicted phases of these elements, in the same method. Most of those were relaxed by a learned potential and then loosely by DFT, which in a few left the potential's cell as it was.", "In our tests the cohesive energies of 22 transition metals missed by 0.4 eV per atom on average, and a compound carries its elements' errors in proportion.", "The states at the Fermi level are averaged over about 0.1 eV.", "A label such as Rh1 counts that element's sites, in the structure's order.", "The formation energy is relative to fcc Ca, fcc Rh, tetragonal In and grey Sn.", "Our list of phases has no other structure of this formula, so none was compared.", "r²SCAN puts grey tin, the reference for Sn, about 0.1 eV per atom too far below white tin, the metal (against the real difference in Mehl et al., arXiv:2010.07168). So a metal's formation energy can be about 0.1 eV too high for each Sn atom, as our fit to measured intermetallics also finds, with a wide scatter. That changes its energy above the hull only where elemental Sn is a competing phase."], "values": {"formation_energy_eV_per_atom": -0.647, "energy_above_hull_meV_per_atom": 10, "cohesive_energy_eV_per_atom": 4.46, "band_gap_eV": 0.0, "states_at_fermi_level_per_eV_per_atom": 0.47, "unenhanced_sommerfeld_coefficient_mJ_per_K2_per_mol_of_atoms": 1.1, "density_g_per_cm3": 7.51, "volume_Å3_per_atom": 21.28, "magnetic_order": "none", "formation_energy_with_spin_orbit_eV_per_atom": -0.645, "band_gap_with_spin_orbit_eV": 0.0, "states_at_fermi_level_with_spin_orbit_per_eV_per_atom": 0.47, "dimensions_of_bonding": 3, "is_polar": false, "nearest_neighbours_Å": {"Rh–Sn": 2.57, "Rh–In": 2.66, "Ca–Sn": 3.37}, "neighbours": {"Ca": "6 Sn (4 at 3.37 and 2 at 3.56 Å), 8 Rh (4 at 3.39 and 4 at 3.44 Å) and 2 In at 3.56 Å [1 more Sn at 4.02 Å]", "Rh1 and Rh2": "4 Sn at 2.61 Å, 4 Rh at 3.13 Å and 4 Ca at 3.44 Å", "Rh3": "3 Sn (1 at 2.57 and 2 at 2.66 Å), 2 In at 2.66 Å and 4 Ca at 3.39 Å", "In": "4 Rh at 2.66 Å, 4 Sn at 3.13 Å and 4 Ca at 3.56 Å [distorted cuboctahedron]", "Sn1": "4 Rh at 2.66 Å, 4 In at 3.13 Å and 4 Ca at 3.56 Å [distorted cuboctahedron]", "Sn2": "5 Rh (1 at 2.57 and 4 at 2.61 Å) and 4 Ca at 3.37 Å [1 more Ca at 4.02 Å]"}, "lowest_mixture_of_other_formulas": [{"formula": "CaRh2Sn2", "space_group": "P4/nmm", "share_of_atoms": 0.5, "formation_energy_eV_per_atom": -0.658, "structure_is_from": "Alexandria"}, {"formula": "CaRhSn", "space_group": "Pnma", "share_of_atoms": 0.3, "formation_energy_eV_per_atom": -0.751, "structure_is_from": "OQMD"}, {"formula": "RhIn", "space_group": "Pm-3m", "share_of_atoms": 0.2, "formation_energy_eV_per_atom": -0.515, "structure_is_from": "the Materials Project"}], "energy_above_that_mixture_meV_per_atom": 10}, "structure": {"cell": {"a": 4.426, "c": 10.863}, "sites": [["Ca", "2g", 0, 0.5, 0.2429], ["Rh", "1a", 0, 0, 0], ["Rh", "1b", 0.5, 0.5, 0], ["Rh", "2g", 0, 0.5, 0.6361], ["In", "1c", 0.5, 0.5, 0.5], ["Sn", "1d", 0, 0, 0.5], ["Sn", "2g", 0, 0.5, 0.8732]], "relaxed_in": "r²SCAN", "before_relaxation": {"source": "a calculated one from the Alexandria database", "space_group": "P-4m2", "cell": {"a": 4.46, "c": 10.959}, "sites": [["Ca", "2g", 0, 0.5, 0.2405], ["Rh", "1a", 0, 0, 0], ["Rh", "1b", 0.5, 0.5, 0], ["Rh", "2g", 0, 0.5, 0.6367], ["In", "1c", 0.5, 0.5, 0.5], ["Sn", "1d", 0, 0, 0.5], ["Sn", "2g", 0, 0.5, 0.873]]}}, "notes_on_the_results": {"notes": ["No lower state came from starting with parallel or opposed spins."]}, "run_times": {"relaxation_and_ground_state": ["The learned potential PET-MAD, first guess at the structure, which DFT may not use (10 atoms): 14 s on 4 vCPUs (Intel Xeon).", "r²SCAN single point, 11 runs: from 16 s (10 atoms, 144 k-points, light settings) to 49 s (20 atoms, 72 k-points, spin-polarised, light settings) on 4 vCPUs (AMD EPYC), summing to 5.2 min.", "r²SCAN single point (20 atoms, 72 k-points, spin-polarised, light settings): 24 s on 16 vCPUs (AMD EPYC).", "r²SCAN relaxation (10 atoms, 196 k-points, 6 steps): 17 s on 16 vCPUs (AMD EPYC).", "r²SCAN single point with band energies (10 atoms, 200 k-points, bands at 121 k-points): 17 s on 16 vCPUs (AMD EPYC).", "r²SCAN single point with density of states (10 atoms, 147 k-points, 1,176-point k-mesh for the density of states): 15 s on 16 vCPUs (AMD EPYC).", "r²SCAN+SOC single point with density of states (10 atoms, 147 k-points, 1,176-point k-mesh for the density of states): 47 s on 16 vCPUs (AMD EPYC).", "Together these used 54 vCPU-minutes."]}}